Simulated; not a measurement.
{"formula": "LiSO3F", "space_group": "C2/m", "property": "electronic permittivity and Born charges", "method": {"name": "HSE06 perturbation theory, with the ions held, on the structure from r²SCAN+rVV10", "program": "dft", "known_error": "In our tests of HSE06 on 19 crystals without moments, the electronic permittivity was typically 2% from the measured one, and at worst 35% too low."}, "notes": ["The indices and the reflectance, at normal incidence, hold well below the gap and above the vibrations, and the polarisability is by Clausius and Mossotti's relation. A single permittivity is a mean over directions, and the single index and the reflectance follow from the mean electronic permittivity. The principal indices are listed lowest first, and the birefringence is their spread.", "Tensors have x along a and y in the plane of a and b, and a Born tensor is that of the atom at its site's listed position, with a row for each direction of the field. An element's sites are numbered in the structure's order.", "The structure's stability wasn't tested in HSE06.", "The remaining notes are on the crystal's structure and ground state.", "The gap in r²SCAN+rVV10 is typically 20 to 30% too narrow, by our tests."], "structure": {"cell": {"a": 8.436, "b": 7.458, "c": 4.649, "beta": 92.42}, "sites": [["Li", "4g", 0, 0.1929, 0], ["S", "4i", 0.2915, 0, 0.2948], ["O", "4i", 0.1248, 0, 0.1994], ["O", "8j", 0.1267, 0.3361, 0.7642], ["F", "4i", 0.2839, 0, 0.6321]], "relaxed_in": "r²SCAN+rVV10", "starting_structure": "a measured one from the Crystallography Open Database"}, "values": {"electronic_permittivity": 2.09, "refractive_index": 1.44, "principal_refractive_indices": [1.421, 1.454, 1.459], "birefringence": 0.038, "reflectance_below_the_gap": 0.033, "electronic_polarisability_Å3_per_formula_unit": 4.64, "electronic_permittivity_tensor": [[2.12, 0, 0.02], [0, 2.11, 0], [0.02, 0, 2.02]], "born_charges_e": [{"site": "Li", "mean": 1.17, "tensor": [[1.24, 0, 0], [0, 1.22, 0], [-0.02, 0, 1.04]]}, {"site": "S", "mean": 3.3, "tensor": [[3.44, 0, 0.11], [0, 3.33, 0], [0.12, 0, 3.14]]}, {"site": "O1", "mean": -1.28, "tensor": [[-1.91, 0, -0.39], [0, -1.02, 0], [-0.44, 0, -0.92]]}, {"site": "O2", "mean": -1.17, "tensor": [[-1.15, -0.46, 0.12], [-0.4, -1.53, 0.2], [0.13, 0.23, -0.84]]}, {"site": "F", "mean": -0.84, "tensor": [[-0.47, 0, 0.04], [0, -0.46, 0], [0.08, 0, -1.58]]}]}, "ground_state": {"method": "r²SCAN+rVV10", "program": "dft", "energy_above_hull_meV_per_atom": 0, "magnetic_order": "none"}, "notes_on_the_results": {"notes": ["Light that passes straight through the layers has indices of 1.454 and 1.457, which differ by 0.003.", "The remaining notes are on the crystal's structure and ground state.", "Its volume ends 10% smaller and its cell's c ends 7% shorter than in the measured structure from which it began. The calculation leaves out thermal and zero-point expansion."]}, "run_times": {"this_property": ["HSE06 single point (12 atoms, 16 k-points): 7 s on 16 vCPUs (AMD EPYC).", "HSE06 DFPT permittivity and Born charges with their ground state (12 atoms, 16 k-points, further k-points of its own for the field's response): 24 s on 16 vCPUs (AMD EPYC).", "Together these used 8.3 vCPU-minutes."]}}